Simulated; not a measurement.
{"formula": "Nb2Fe3Ir", "space_group": "R-3m", "property": "magnetocrystalline anisotropy and orbital moments", "method": {"name": "r²SCAN with spin–orbit coupling, in the projected form, by second variation, summed by tetrahedra, without the spins' canting", "program": "dft", "known_error": "On 20 ferromagnetic metals in our tests, given their measured structures and orders, it had the measured easy direction for 16 and the anisotropy constant within a factor of two for 10, but another order can reverse its sign. r²SCAN has no unique form for spins that can tilt. On 60 random magnets with small cells, in the DFT code but with smearing, older PAW data and coarser k-meshes, the spin–orbit part in its multicollinear form, which we trust less, differed from the projected form's by a median of 21%, and had the other sign for 6."}, "notes": ["With so heavy an element, second variation can be a third off a self-consistent result.", "The anisotropy is for 0 K, and includes the dipolar energy. We haven't tested the orbital moments against measurements.", "The remaining notes are on the crystal's structure and ground state.", "r²SCAN puts the magnetic metals Cr, Fe and Co too low in energy beside many of their compounds, so one that has been made can seem unstable, most of all where that element is among its competing phases.", "r²SCAN can give a metal moments that are too large, or that the real one lacks, and can choose the wrong order."], "values": {"anisotropy_constant_MJ_per_m3": -0.84, "anisotropy_energy_meV_per_magnetic_atom": -0.15, "easy_plane_at_right_angles_to": "c", "direction_is_clear_of_the_k_point_error": true, "orbital_moments_μB": {"spins along c": {"Fe": 0.084}, "spins along a": {"Fe": 0.09}}}, "structure": {"cell": {"a": 4.88, "c": 12.518}, "sites": [["Nb", "6c", 0, 0, 0.3734], ["Fe", "9d", 0.5, 0, 0.5], ["Ir", "3a", 0, 0, 0]], "relaxed_in": "r²SCAN", "starting_structure": "a calculated one from the Alexandria database"}, "ground_state": {"method": "r²SCAN", "program": "dft", "energy_above_hull_meV_per_atom": 55, "magnetic_order": "antiferromagnetic"}, "notes_on_the_results": {"notes": ["In the calculated order, spins are parallel out to 4.23 Å, and opposed in all of the Fe–Fe pairs at 4.40 Å and in none at 4.88 Å. The real crystal's pattern can be another.", "Spin–orbit coupling is added to the collinear state by second variation. In r²SCAN the spin moments within atomic spheres are Fe ±2.74 μB.", "The spins lie in the plane at right angles to c. Along c they cost 0.151 meV per magnetic atom more, so K = −0.84 MJ/m³, to within about 0.39 from the k-points and how they are summed.", "In meV per magnetic atom, the energy along a less that along c is made of +0.137 from spin–orbit coupling in second variation with smearing, −0.140 from removing the smearing and −0.147 from the dipolar fields between the atoms (without a sample's shape). Half the change in each element's spin–orbit energy is Nb +0.089, Fe +0.033, Ir +0.024. That splits what two elements cause together equally between them, and would add up to the first part if second order were exact. The shares leave out what removing the smearing adds, so they are at best a rough guide to which element causes the anisotropy.", "Orbital moments are means over a site's atoms, projected on orthogonalised (Löwdin) atomic orbitals, in second variation, and positive where parallel to the atom's spin.", "The dipolar part is summed over the spin density of the run without spin–orbit coupling. It leaves out each atom's field on itself, taking an atom to be all the points that lie nearest to it.", "In its projected form, r²SCAN sees the spin density only along the direction that is being tested, so a tilt of the spins away from that direction has no exchange field. Symmetry lets the spins cant when they lie along some of these directions. The projected form leaves out the energy of that canting, which can exceed the whole anisotropy, and reverse its sign.", "The finest k-mesh has 6,912 points. The directions' energies are summed on it by tetrahedra, which have no smearing but converge more slowly with the k-mesh. The density, the spin and orbital moments and the elements' shares have a Gaussian smearing of 0.1 eV. The PAW data and the cutoff, of 627 eV, are the defaults of the DFT code."]}, "run_times": {"this_property": ["r²SCAN single point (12 atoms, 256 k-points, spin-polarised): 46 s on 4 vCPUs (Intel Xeon).", "NumPy and SciPy, dipolar sum over the spin density: 9 s on 4 vCPUs (Intel Xeon).", "r²SCAN single point with force-theorem magnetic anisotropy, continued from the converged state, 2 runs (12 atoms, 256 k-points, spin-polarised): 7.1 min (2,048-point k-mesh for the non-self-consistent bands) and 16 min (6,912-point k-mesh for the non-self-consistent bands) on 4 vCPUs (Intel Xeon).", "Together these used 97 vCPU-minutes."]}}